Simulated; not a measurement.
{"material": "amorphous SiO₂/largely crystalline HfO₂ with an oxide layer of 75% P and 25% Ba", "family": "dipole layers between amorphous silica and largely crystalline hafnia", "design": {"dopant": "P", "codopant": "Ba", "share": 25}, "added_cations_1e14_per_cm2": {"Ba": 1.81, "P": 5.44}, "method": "Learned potentials made this structure. NEP89 quenched the two films, and PET-MAD relaxed them, and then, with every mass set to 25 u, melted the middle of the stack at 5000 K, held it at 3200 K for 4.5 ps, cooled it to 1400 K in 9 ps and then to 100 K, and relaxed it. r²SCAN at 500 eV (PAW, Γ point, dipole correction) then relaxed it for up to 12 steps, towards 0.12 eV/Å. Atoms tagged 0 stayed where the potentials put them, and those tagged 2 moved as one body. The undoped stacks' and crystalline oxides' values were calculated beforehand in the DFT code, with the same PAW files. A threshold shift is the vacuum step of a blank, which is the same stack with a layer of HfO₂, less this stack's. In trials with P alone, no chain of bonds joined the silica to the hafnia in 3 of 16 cells. The shift of such a cell is that of two separate faces with the oxide between them, and not of a bonded gate stack.", "check_against_measurements": "This method missed its check: for six elements, differences between mean shifts were 0.32 V off, where 0.25 was allowed and predicting no change gives 0.44. That supports a large change's direction, and not its size. The other quantities are unchecked. No measured shift was compared for Ba. No measured shift was compared for P.", "limits": "There is no silicon channel, gate metal or fixed charge, and the layer was put at the interface by hand. The potentials have no explicit long-range electrostatics. PET-MAD's energies favour large dipoles more than r²SCAN's do, so it probably exaggerates differences between layers. The slab's free faces can set its gap. The melt's height is fixed by an assumed volume for each oxide, which the added thickness mostly repeats.", "note": "This is one small glass. Its step scatters from glass to glass by 0.6 to 1.2 V, depending on the layer, so only the mean of many is a prediction. A state's shares are as the DFT code divides it among the atoms, and another division would give other shares.", "zero_of_the_shifts": "The blank only adds HfO₂ to HfO₂, which should shift nothing, yet its vacuum step lies 0.26 ± 0.05 V from that of the stack with no layer, for an unknown cause. So the zero of these shifts is unsure by about that much, and those from the blank were mostly more negative than the measured ones.", "threshold_shift_of_all_cells_V": {"mean": -0.817, "standard_error": 0.097, "cells": 127, "mean_from_the_stack_with_no_layer": -0.553}, "r2SCAN": {"vacuum_step_hafnia_less_silica_eV": -1.633, "slab_gap_eV": 4.041, "highest_filled_state_shares": {"O": 0.95, "Si": 0.01, "Hf": 0.03, "P": 0.01, "Ba": 0.0}, "lowest_empty_state_shares": {"O": 0.45, "Si": 0.0, "Hf": 0.55, "P": 0.0, "Ba": 0.0}, "threshold_shift_V": 0.885, "largest_force_left_eV_per_angstrom": 0.103, "dopants": {"Ba": {"effective_coordination_number": 5.51, "oxygen_bond_angstrom": 2.72, "share_of_its_oxygens_on_Si": 0.0, "share_of_its_oxygens_on_Hf": 0.55}, "P": {"effective_coordination_number": 3.92, "oxygen_bond_angstrom": 1.534, "share_of_its_oxygens_on_Si": 0.33, "share_of_its_oxygens_on_Hf": 0.46}}, "Si_O_Si_bridges": 44, "oxygens_on_one_Si": 9, "O_O_bonds": 0}, "structure_from_the_learned_potentials": {"cell_angstrom": [10.5, 10.5, 30.0], "elements": "O Si Si O Si Si O O O O O O O O Si Si O Si O O Si O Si O O O O O O O O O Si Si Si Si O Si O O O O O O O O O Si Si Si O O Si O Si Si Si O O Si O Si O O O O O O O O Si O O O O Hf O Hf Hf O O Hf O O Hf O O O O O O O O O Hf O O O O Hf Hf O Hf Hf Hf O O Hf O Hf O O Hf Hf Hf O Hf O Hf Hf O Hf O O O O O O O O O O O O Hf O O Hf O O Hf Hf O O O O P O P O P O P O O O Ba O O O O O O O O P P Ba O", "tags": "0011110101001001111010101000011110000011100111111000010001011110000010012121122121112112222211121212122112222122222112121111111221211112222112121111111111111111111111111", "positions_angstrom": [[3.792, 8.636, 7.763], [7.759, 6.128, 6.03], [9.603, 1.073, 9.471], [9.227, 8.366, 13.828], [10.414, 8.751, 8.989], [2.156, 9.34, 11.049], [2.529, 9.743, 5.834], [4.096, 5.22, 9.981], [0.84, 8.974, 7.638], [9.617, 7.342, 9.11], [9.82, 1.981, 8.166], [0.315, 0.647, 6.146], [3.064, 8.154, 11.646], [5.934, 2.507, 5.74], [5.158, 8.145, 8.505], [8.411, 9.735, 13.314], [8.699, 2.049, 10.392], [3.175, 1.061, 9.184], [2.558, 4.236, 11.877], [5.305, 6.587, 8.122], [2.441, 2.636, 11.748], [7.894, 6.068, 7.641], [6.374, 3.511, 12.973], [7.062, 10.428, 5.694], [6.44, 2.963, 9.82], [6.581, 5.103, 5.582], [7.075, 1.338, 7.892], [5.059, 8.904, 5.457], [7.426, 7.683, 5.621], [5.381, 8.501, 10.058], [3.596, 8.077, 14.143], [6.358, 0.3, 10.234], [7.878, 3.452, 10.445], [0.003, 4.905, 6.169], [1.467, 10.311, 6.919], [2.9, 5.617, 5.963], [6.392, 8.9, 7.762], [5.436, 4.038, 6.048], [5.185, 4.097, 12.088], [3.001, 6.951, 19.996], [0.35, 0.844, 10.481], [0.161, 3.307, 6.016], [8.515, 2.015, 5.843], [6.482, 4.15, 14.47], [1.582, 10.152, 12.339], [0.942, 8.673, 10.24], [2.736, 2.275, 10.192], [0.403, 0.754, 12.104], [6.112, 1.468, 9.177], [7.073, 1.446, 6.274], [10.377, 5.223, 7.768], [4.625, 1.343, 8.472], [3.629, 8.592, 6.128], [8.623, 4.759, 9.759], [6.535, 8.962, 6.123], [9.963, 1.967, 6.546], [4.356, 5.309, 8.387], [3.618, 1.99, 12.651], [9.2, 5.596, 5.448], [3.969, 4.975, 11.563], [3.104, 10.229, 10.097], [6.0, 9.494, 11.277], [9.343, 10.002, 9.054], [1.372, 5.433, 5.495], [4.016, 4.548, 5.376], [2.956, 5.472, 7.589], [5.168, 4.098, 7.663], [2.117, 0.875, 7.993], [1.044, 2.212, 12.466], [3.246, 7.139, 5.556], [9.157, 5.873, 8.621], [9.565, 0.342, 12.881], [4.339, 7.548, 24.624], [0.857, 3.764, 21.01], [0.842, 10.362, 24.579], [6.566, 1.349, 20.814], [4.226, 4.162, 21.046], [0.841, 3.742, 23.089], [4.342, 8.994, 23.102], [4.696, 7.944, 18.304], [6.094, 5.157, 22.607], [2.392, 4.954, 20.415], [6.274, 5.567, 16.506], [4.451, 9.132, 20.946], [4.341, 3.741, 23.091], [9.618, 9.318, 16.127], [0.568, 6.085, 20.01], [6.093, 10.407, 22.617], [0.84, 5.108, 24.564], [7.839, 10.362, 24.578], [7.843, 5.109, 24.564], [2.592, 5.156, 22.608], [7.812, 4.105, 20.961], [0.522, 7.345, 15.33], [2.746, 10.223, 20.485], [7.839, 2.304, 24.62], [0.899, 0.88, 20.111], [7.839, 7.549, 24.622], [5.959, 0.214, 19.372], [6.09, 6.404, 24.194], [7.556, 6.64, 17.598], [4.339, 2.302, 24.622], [0.841, 8.996, 23.104], [1.847, 2.061, 18.687], [7.739, 10.263, 16.592], [2.592, 2.627, 22.807], [9.591, 7.881, 22.812], [7.841, 8.995, 23.103], [9.59, 10.408, 22.622], [5.973, 4.812, 20.326], [6.09, 7.881, 22.811], [2.59, 10.408, 22.62], [9.59, 6.402, 24.194], [9.589, 1.16, 24.203], [2.591, 6.404, 24.194], [0.931, 8.966, 21.005], [9.636, 4.571, 20.115], [0.841, 2.304, 24.618], [9.702, 10.29, 20.464], [6.09, 1.156, 24.201], [9.86, 8.982, 18.964], [0.976, 7.93, 19.227], [7.275, 8.652, 17.919], [2.301, 9.363, 18.758], [2.165, 3.98, 18.701], [0.571, 1.63, 17.14], [7.766, 9.206, 20.941], [9.59, 2.629, 22.808], [4.345, 10.36, 24.576], [4.447, 5.444, 18.764], [4.342, 5.108, 24.564], [3.538, 1.385, 19.8], [5.996, 2.859, 19.565], [3.246, 1.597, 17.302], [6.183, 8.678, 19.774], [9.592, 5.156, 22.606], [6.089, 2.628, 22.808], [7.84, 3.743, 23.089], [2.592, 7.882, 22.812], [5.863, 0.315, 16.836], [5.078, 1.702, 17.972], [2.591, 1.159, 24.202], [6.608, 6.643, 19.682], [0.841, 7.548, 24.623], [8.412, 1.324, 20.489], [8.588, 7.077, 15.918], [4.728, 1.054, 13.202], [7.595, 10.242, 14.611], [9.678, 8.015, 15.318], [5.791, 3.149, 16.708], [5.595, 4.363, 15.796], [6.048, 1.912, 13.164], [9.778, 2.487, 17.285], [4.173, 4.613, 15.414], [4.358, 0.593, 14.542], [3.978, 6.198, 12.602], [3.168, 9.536, 16.166], [8.578, 1.488, 17.242], [7.689, 3.746, 12.058], [9.933, 3.026, 18.769], [5.485, 8.155, 12.419], [7.504, 9.46, 12.006], [4.894, 10.459, 12.153], [9.753, 3.606, 16.297], [2.528, 6.838, 17.62], [3.733, 6.799, 18.595], [4.067, 7.739, 12.782], [1.626, 4.99, 15.808], [8.812, 5.564, 18.591]]}, "structure_after_r2SCAN": {"cell_angstrom": [10.5, 10.5, 30.0], "elements": "O Si Si O Si Si O O O O O O O O Si Si O Si O O Si O Si O O O O O O O O O Si Si Si Si O Si O O O O O O O O O Si Si Si O O Si O Si Si Si O O Si O Si O O O O O O O O Si O O O O Hf O Hf Hf O O Hf O O Hf O O O O O O O O O Hf O O O O Hf Hf O Hf Hf Hf O O Hf O Hf O O Hf Hf Hf O Hf O Hf Hf O Hf O O O O O O O O O O O O Hf O O Hf O O Hf Hf O O O O P O P O P O P O O O Ba O O O O O O O O P P Ba O", "tags": "0011110101001001111010101000011110000011100111111000010001011110000010012121122121112112222211121212122112222122222112121111111221211112222112121111111111111111111111111", "positions_angstrom": [[3.792, 8.636, 7.763], [7.759, 6.128, 6.03], [9.622, 1.062, 9.455], [9.438, 8.433, 13.473], [10.432, 8.743, 8.996], [2.16, 9.368, 11.06], [2.529, 9.743, 5.834], [4.098, 5.24, 9.975], [0.84, 8.974, 7.638], [9.634, 7.337, 9.113], [9.82, 1.981, 8.166], [0.315, 0.647, 6.146], [3.071, 8.213, 11.694], [5.934, 2.507, 5.74], [5.158, 8.145, 8.505], [8.482, 9.735, 13.055], [8.71, 2.018, 10.375], [3.178, 1.076, 9.182], [2.63, 4.288, 11.913], [5.305, 6.587, 8.122], [2.506, 2.69, 11.743], [7.894, 6.068, 7.641], [6.468, 3.571, 12.914], [7.062, 10.428, 5.694], [6.456, 2.958, 9.813], [6.581, 5.103, 5.582], [7.075, 1.338, 7.892], [5.059, 8.904, 5.457], [7.426, 7.683, 5.621], [5.355, 8.485, 10.059], [3.621, 8.091, 14.175], [6.398, 0.269, 10.142], [7.913, 3.432, 10.403], [0.003, 4.905, 6.169], [1.467, 10.311, 6.919], [2.9, 5.617, 5.963], [6.392, 8.9, 7.762], [5.436, 4.038, 6.048], [5.258, 4.14, 12.047], [3.358, 7.12, 19.652], [0.426, 0.896, 10.405], [0.161, 3.307, 6.016], [8.515, 2.015, 5.843], [6.704, 4.318, 14.33], [1.574, 10.212, 12.337], [0.951, 8.682, 10.257], [2.798, 2.314, 10.192], [0.43, 0.839, 12.024], [6.112, 1.475, 9.16], [7.073, 1.446, 6.274], [10.377, 5.223, 7.768], [4.625, 1.343, 8.472], [3.629, 8.592, 6.128], [8.64, 4.743, 9.727], [6.535, 8.962, 6.123], [9.963, 1.967, 6.546], [4.356, 5.309, 8.387], [3.65, 2.043, 12.691], [9.2, 5.596, 5.448], [4.035, 5.026, 11.561], [3.104, 10.251, 10.104], [6.02, 9.512, 11.212], [9.363, 9.992, 9.072], [1.372, 5.433, 5.495], [4.016, 4.548, 5.376], [2.956, 5.472, 7.589], [5.168, 4.098, 7.663], [2.117, 0.875, 7.993], [1.083, 2.275, 12.416], [3.246, 7.139, 5.556], [9.157, 5.873, 8.621], [9.542, 0.451, 12.704], [4.746, 7.636, 24.168], [1.306, 3.793, 20.524], [1.248, 10.45, 24.123], [7.008, 1.528, 20.358], [4.636, 4.24, 20.61], [1.248, 3.83, 22.633], [4.748, 9.082, 22.646], [5.068, 8.067, 17.955], [6.5, 5.245, 22.152], [2.83, 5.064, 19.937], [6.686, 5.686, 16.38], [4.782, 9.236, 20.531], [4.747, 3.829, 22.636], [9.937, 9.591, 15.646], [0.989, 6.16, 19.69], [6.5, 10.495, 22.162], [1.247, 5.195, 24.108], [8.245, 10.449, 24.123], [8.25, 5.196, 24.108], [2.998, 5.244, 22.152], [8.208, 4.142, 20.512], [0.852, 7.632, 14.954], [3.076, 10.352, 20.028], [8.245, 2.392, 24.164], [1.219, 0.948, 19.685], [8.245, 7.636, 24.167], [6.237, 0.345, 19.061], [6.496, 6.491, 23.738], [7.983, 6.827, 17.338], [4.745, 2.39, 24.166], [1.248, 9.083, 22.649], [2.055, 2.242, 18.298], [7.96, 10.42, 16.263], [2.998, 2.715, 22.351], [9.998, 7.969, 22.357], [8.247, 9.082, 22.647], [9.996, 10.495, 22.167], [6.366, 4.912, 19.898], [6.496, 7.968, 22.355], [2.997, 10.496, 22.164], [9.996, 6.49, 23.738], [9.996, 1.248, 23.747], [2.997, 6.491, 23.738], [1.31, 9.052, 20.567], [10.066, 4.654, 19.719], [1.247, 2.392, 24.163], [10.058, 10.306, 20.003], [6.497, 1.244, 23.745], [10.251, 8.996, 18.496], [1.374, 7.969, 18.824], [7.612, 8.846, 17.595], [2.642, 9.473, 18.325], [2.498, 4.15, 18.208], [0.844, 1.669, 16.696], [8.18, 9.26, 20.508], [9.996, 2.716, 22.353], [4.751, 10.448, 24.12], [4.722, 5.588, 18.44], [4.748, 5.195, 24.109], [3.799, 1.565, 19.38], [6.352, 2.98, 19.134], [3.417, 1.724, 16.914], [6.499, 8.816, 19.416], [9.998, 5.244, 22.151], [6.495, 2.716, 22.352], [8.246, 3.831, 22.634], [2.998, 7.97, 22.356], [6.189, 0.577, 16.53], [5.235, 1.818, 17.648], [2.997, 1.246, 23.746], [6.993, 6.76, 19.296], [1.247, 7.636, 24.167], [8.824, 1.369, 19.914], [8.97, 7.281, 15.648], [4.802, 1.102, 13.17], [7.629, 10.147, 14.343], [9.973, 8.224, 14.949], [5.867, 3.354, 16.484], [5.847, 4.612, 15.638], [6.091, 2.001, 13.204], [10.099, 2.601, 16.804], [4.481, 5.062, 15.254], [4.446, 0.529, 14.468], [4.08, 6.27, 12.565], [2.475, 9.94, 15.648], [8.853, 1.686, 16.774], [7.776, 3.747, 12.0], [10.335, 3.148, 18.29], [5.495, 8.293, 12.45], [7.58, 9.378, 11.782], [4.981, 10.597, 12.04], [10.138, 3.719, 15.822], [2.83, 6.991, 17.31], [4.071, 6.976, 18.241], [4.102, 7.807, 12.81], [1.946, 5.256, 15.443], [9.292, 5.739, 18.248]]}, "run_times": ["melt and quench of 2 cells with the learned potential PET-MAD, 64 runs (169 atoms): 2,009 to 7,471 s each on 4 vCPUs (AMD EPYC, Intel Xeon).", "r²SCAN relaxation, 128 runs (169 atoms): 152 to 1,384 s each on 16 vCPUs (AMD EPYC, Intel Xeon).", "HSE06 single point, 4 runs (169 atoms): 619 to 763 s each on 16 vCPUs (AMD EPYC)."]}